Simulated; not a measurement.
{"material": "amorphous Ba₀.₆Ti₀.₄O₁.₄ on 4H-SiC", "family": "amorphous insulators on GaN and silicon carbide", "design": {"channel": "4H-SiC", "host": "Ba", "guest": "Ti", "share": 0.4, "nitrogen": 0}, "what": "band alignment of amorphous Ba₀.₆Ti₀.₄O₁.₄ on 4H-SiC(0001)", "method": "The line-up is the mean of 10 stacks in r²SCAN, and the insulator's edges are the median of 6 vibrating cells in dielectric-dependent PBE0. All were quenched with the learned potential PET-MAD. The channel's edges are HSE06's, with spin–orbit coupling. The code is our DFT code, but for the channel's lattice and spin–orbit shift and the permittivity, which are VASP's. The interfaces are abrupt, with no interlayer. A stack has a gap if r²SCAN gives it over 0.3 eV at its one k-point. The others are averaged in, and the barriers are unsound if they are the majority. The optical permittivity is from r²SCAN in VASP.", "check_against_measurements": {"summary": "Barriers for holes were compared with 18 photoemission values from three groups, mostly of simple oxides on GaN. A change of insulator within one group's values was 0.63 eV off, against 1.03 eV for predicting no change, but among the metal oxides alone it was hardly better than predicting no change. Barriers for electrons failed the same check (1.6 eV off, no better than no change), and oxynitrides, the interface's own dipole and the other properties are unchecked.", "properties": {"barrier for holes": {"bar": "missed, with an error in a change of 0.63 eV, where 0.5 was allowed and predicting no change gives 1.03", "least_change_taken_as_resolved": "0.65 eV"}}, "failed": {"barrier for electrons": "an error in a change of 1.63 eV, against a bar of 0.50 and 1.60 for predicting no change"}}, "known_limit": "Against 12 measured cases on GaN and SiC, ten of this method's conduction edges were within about 0.8 eV, as often high as low. MgO's was about 3 eV too low, and that of an oxide of Al and Ti 1.5 eV too high. So a change in the barrier for electrons between insulators was no better than predicting none.", "caveats": ["By our own rule, a cell is partly crystallised if its cations' strongest Bragg peak is over half a perfect crystal's. Glassy ones have 0.15 to 0.4 of it, and some lie between.", "The hybrid's gaps of these glasses can miss those of real films by about 2 eV either way. Silica's is 9.9 eV against a measured 8.9 (Afanas'ev and Stesmans, 2000), and MgO's barriers on GaN are 2.3 eV for holes and 0.1 for electrons, against a measured 1.2 and 2.8 (Supardan and colleagues, 2019)."], "percent_of_stacks_with_a_gap": 100.0, "channel_gap_ev": 3.137, "values": {"electron_barrier_ev": 0.361, "hole_barrier_ev": 2.13, "insulator_gap_ev": 5.629, "density_g_cm3": 4.466, "optical_permittivity": 3.382}, "standard_errors_of_sampling": {"electron_barrier_ev": 0.161, "hole_barrier_ev": 0.137, "insulator_gap_ev": 0.136, "density_g_cm3": 0.046, "optical_permittivity": 0.027}, "partly_crystallised_but_counted_with_the_rest": {"stacks": "0 of 10", "cells_of_the_glass": "0 of 6"}, "definitions": "The barrier for holes is the channel's valence edge less the insulator's, and that for electrons is the insulator's conduction edge less the channel's. By our own rule, the glass's valence edge passes over one filled level for every 20 anions, which in oxides usually puts it 0.2 to 0.7 eV under the highest, and with nitrogen can put it further. Its conduction edge passes over up to as many empty levels that are spread over fewer than ten atoms.", "run_times": ["r²SCAN and HSE06 on the channel's crystal in our DFT code (8 atoms): 8 s on 16 vCPUs (Intel Xeon).", "melt, quench and vibrations of the glass with PET-MAD, 6 runs (96 atoms): 1,860 to 1,978 s each on 4 vCPUs (AMD EPYC).", "r²SCAN relaxation of the glass in our DFT code, 6 runs (96 atoms): 281 to 970 s each on 16 vCPUs (AMD EPYC, Intel Xeon).", "levels of the glass in our DFT code, once with HSE06 and twice with dielectric-dependent PBE0, 6 runs (96 atoms): 340 to 769 s each on 16 vCPUs (AMD EPYC, Intel Xeon).", "melt and quench of the insulator on the channel with PET-MAD, 10 runs (269 atoms): 822 to 2,001 s each on 16 vCPUs (AMD EPYC, Intel Xeon).", "r²SCAN relaxation of the stack in our DFT code, 10 runs (365 atoms): 262 to 728 s each on 16 vCPUs (AMD EPYC, Intel Xeon)."]}